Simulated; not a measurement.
{"formula": "TiAu", "space_group": "Pmma", "property": "relaxed structure and formation energy", "method": {"name": "r²SCAN", "program": "our DFT code", "known_error": "On alloys and other crystals with few anions or none in our tests, it missed measured formation enthalpies by 0.05 eV per atom and volumes by 1.5% on average."}, "notes": ["A learned potential took the relaxation's first steps, and DFT finished it. No distortion of lower symmetry was looked for, except any that an order of spins or orbitals brings, so the crystal may be unstable against one.", "The values with spin–orbit coupling rest on a further run, with no atom moved and the spins started along c. All the others leave it out. In our tests on six compounds, our DFT code and VASP differed by 0.01 eV per atom on average in the coupling's effect on the formation energy.", "The hull is built from a list of measured and predicted phases of these elements, in the same method. Most of those were relaxed by a learned potential and then loosely by DFT, which in a few left the potential's cell as it was.", "In our tests the cohesive energies of 22 transition metals missed by 0.4 eV per atom on average, and a compound carries its elements' errors in proportion.", "The states at the Fermi level are averaged over about 0.1 eV.", "The formation energy is relative to ω-Ti (lower in r²SCAN than its usual form) and fcc Au.", "r²SCAN can give a metal moments that are too large, or that the real one lacks, and can choose the wrong order."], "values": {"formation_energy_eV_per_atom": -0.478, "energy_above_hull_meV_per_atom": 0, "cohesive_energy_eV_per_atom": 4.53, "band_gap_eV": 0.0, "states_at_fermi_level_per_eV_per_atom": 0.77, "unenhanced_sommerfeld_coefficient_mJ_per_K2_per_mol_of_atoms": 1.81, "density_g_per_cm3": 12.05, "volume_Å3_per_atom": 16.86, "magnetic_order": "antiferromagnetic", "kind_of_order_is_decided_in_this_method": true, "net_moment_μB_per_formula_unit": 0.0, "formation_energy_with_spin_orbit_eV_per_atom": -0.52, "band_gap_with_spin_orbit_eV": 0.0, "states_at_fermi_level_with_spin_orbit_per_eV_per_atom": 0.69, "dimensions_of_bonding": 3, "is_polar": false, "nearest_neighbours_Å": {"Ti–Au": 2.83}, "neighbours": {"Ti": "8 Au (4 at 2.83, 2 at 2.86 and 2 at 2.90 Å) and 4 Ti (2 at 2.91 and 2 at 2.98 Å) [anticuboctahedron]", "Au": "8 Ti (4 at 2.83, 2 at 2.86 and 2 at 2.90 Å) and 4 Au (2 at 2.88 and 2 at 2.98 Å) [anticuboctahedron]"}, "lowest_mixture_of_other_formulas": [{"formula": "Ti3Au4", "space_group": "I4/mmm", "share_of_atoms": 0.778, "formation_energy_eV_per_atom": -0.475, "structure_is_by_analogy": true}, {"formula": "Ti3Au", "space_group": "Pm-3n", "share_of_atoms": 0.222, "formation_energy_eV_per_atom": -0.387, "structure_is_from": "the Materials Project"}], "energy_above_that_mixture_meV_per_atom": -23}, "measured": ["The measured magnetic order is antiferromagnetic, by neutron diffraction, on a polycrystal, at low temperature (Svanidze et al., arXiv:1409.0811, 2014).", "The measured ordered moment of its Ti atoms is 0.15 μB, at 2 K, by neutron diffraction, on a polycrystal (Svanidze et al., Nature Communications, 2015).", "The measured Néel temperature is 36 ± 2 K, by neutron diffraction, on a polycrystal (Svanidze et al., Nature Communications, 2015).", "A real order can be non-collinear, or repeat over a longer distance than any of the few arrangements that are calculated.", "An ordered moment that is measured by neutrons includes the orbital part, and in an antiferromagnet is lowered by zero-point fluctuations of the spins, while a calculated one is the spin within a sphere.", "Measured on TiAu (Pm-3m): volume 17.23 Å³/atom (diffraction)."], "structure": {"cell": {"a": 4.604, "b": 2.975, "c": 4.924}, "sites": [["Ti", "2e", 0.25, 0, 0.1806], ["Au", "2f", 0.25, 0.5, 0.6762]], "relaxed_in": "r²SCAN", "before_relaxation": {"source": "a calculated one from the Materials Project", "space_group": "Pmma", "cell": {"a": 4.615, "b": 2.955, "c": 4.948}, "sites": [["Ti", "2e", 0.25, 0, 0.1798], ["Au", "2f", 0.25, 0.5, 0.6759]]}}, "notes_on_the_results": {"notes": ["Another structure of this formula, one from the Materials Project in space group P4/nmm, lies 6 meV per atom above the crystal.", "The relaxed crystal is itself among the listed phases, one from the Materials Project, and the Materials Project or the COD lists a sample in its space group."]}, "run_times": {"relaxation_and_ground_state": ["Our DFT code, r²SCAN single point, 14 runs: from 8 s (4 atoms, 648 k-points, light settings) to 84 s (4 atoms, 648 k-points, spin-polarised, light settings) on 4 vCPUs, summing to 8.6 min.", "Our DFT code, r²SCAN single point, 6 runs (8 atoms, spin-polarised): from 6 s (324 k-points, light settings) to 79 s (1,600 k-points) on 16 vCPUs, summing to 2.7 min.", "Our DFT code, r²SCAN relaxation, 4 runs (spin-polarised): from 45 s (4 atoms, 576 k-points, 8 steps) to 4.3 min (4 atoms, 3,168 k-points, 8 steps) on 16 vCPUs, summing to 9.9 min.", "Our DFT code, r²SCAN single point with band energies (8 atoms, 1,600 k-points, bands at 294 k-points, spin-polarised): 29 s on 16 vCPUs (AMD EPYC).", "Our DFT code, r²SCAN single point with density of states (8 atoms, 192 k-points, 1,536-point k-mesh for the density of states, spin-polarised): 26 s on 4 vCPUs (AMD EPYC).", "Our DFT code, r²SCAN+SOC single point with density of states (8 atoms, 192 k-points, 1,536-point k-mesh for the density of states): 6.3 min on 4 vCPUs (AMD EPYC).", "Together these used 4.5 vCPU-hours."]}}